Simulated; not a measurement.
{"subject": "A step of wet etching: the Si–Si bond of SiH₃–SiH₃, attacked in water by F⁻, with 4 further water molecules", "context": "The cluster is a free molecule that stands for one site of silicon, with no lattice to hold it. The etchant is met in ammonium fluoride and buffered HF. Clusters and etchants are crossed systematically, so this needn't be a workable etch, and one step's rate isn't a film's etch rate.", "cluster_smiles": "[SiH3:1][SiH3:2]", "etchant_smiles": "[F-:3]", "numbered_atoms": "1 is the centre, 2 leaves it, and 3 or an atom like it attacks. Protons on N, O, S and halogens are free to move, so the names are of the starting forms.", "total_charge": -1, "method": {"search": "A learned potential (OrbMol-v2), with a correction for the solvent that we fitted to DFT, searched at random for the complexes, intermediates and saddles, with protons passing directly or by way of the other molecules. It kept only paths on which the named etchant breaks the named bond, though a water may bind the centre too, and which leave the cluster's other bonds whole. So an attack by another of the molecules, on another bond or on a capping group may be faster. Most of that search ran on a quicker network that we taught to copy the potential, which then refined the lowest. All structures are closed shells, so no path by way of radicals, or of the solid's own electrons and holes, was searched.", "structures_and_vibrations": "B3LYP-D4 in PySCF, in a C-PCM continuum of water with SMD's radii (but at least 2 Å for metals), then converged the lowest candidates, followed each saddle downhill to both its ends by relaxations in short steps, and gave the vibrations, by differences of its forces. Its basis is def2-SVP on H to F, and def2-TZVP on heavier atoms without the main groups' f functions, with diffuse functions on N, chalcogens and halogens. Every structure, vibration and energy here is from DFT or beyond. ", "energies": "Final energies are single points by PySCF, in the def2-TZVPD basis with density fitting, in SMD's continuum of water at 25 °C, with SMD18's radii for Br and I and at least 2 Å for each metal. Elements past Kr have def2's scalar-relativistic core potentials, and there is no other relativity, no spin–orbit coupling and no counterpoise correction. The second continuum is C-PCM, with 1.2 times the van der Waals radii (1.32 Å for H, and at least 2.4 Å for metals) and no surface tensions. The values in a vacuum are on the same structures. There most ions with two or more negative charges don't bind their last electrons, which only the basis holds in. CCSD(T) is a composite estimate of its basis limit in a vacuum, with ωB97M-V's solvation energy added: Hartree–Fock in quadruple zeta, MP2's correlation extrapolated from triple and quadruple zeta (both by PySCF), and Psi4's DLPNO-CCSD(T) less its local MP2 in triple zeta, with its normal cut-offs, but for a tight one on pairs and looser ones on triples. The bases are jun-cc-pV(n+d)Z for H, B to F and Al to Cl, cc-pwCVnZ for the d block, and aug-cc-pwCVnZ less its highest diffuse shell for the heavier p block, with core potentials from Cu on. The d block's outer cores and the heavier p block's d shells are correlated, and other cores are frozen. On 14 small reactions of ours, the local approximation was 0.014 eV (0.6% of their mean size) from canonical CCSD(T) on average, and at most 0.04 eV (3%), and bound every complex a little too weakly.", "charges_and_bond_orders": "Charges, Wiberg's bond orders (both in intrinsic atomic orbitals) and frontier levels are ωB97M-V's in SMD. Atoms are numbered by their lines in that point's own structure, and angles are in degrees.", "free_energies": "A free energy adds to each method's energy the zero-point and thermal terms of a rigid rotor and harmonic oscillator, with Grimme's free-rotor entropy for soft modes, at 1 mol/L. Each state is the lowest arrangement that was found for it, with no symmetry number or entropy of conformers, so values are for one bond. Changes of conformer and of hydrogen bonds, the moves of protons away from an intermediate's centre or within the reactants' and products' complexes, and a metal's uptake of water are all taken to be fast.", "barriers_and_rates": "The barrier is the largest rise in free energy along the path, from the separate reactants, their complex, or any intermediate that is reached before that rise's top. B3LYP-D4, with estimated thermal terms, judges which minima off the path are so reached. But where such a minimum seemed deep enough to raise the barrier, and its way in lay within about 30 kJ/mol of that top, ωB97M-V at 25 °C settles it for all methods. Every method's barrier is along the path that is lowest by ωB97M-V, which needn't be its own lowest. Rates are Eyring's, with no tunnelling or recrossing. The continuum is that of pure water at 25 °C at every temperature, which is a rough stand-in for a hot or concentrated bath, and its own entropy is counted in the energy. Bringing molecules together costs a gas's entropy here, so a barrier from the separate reactants probably grows too fast with temperature, by roughly 15 kJ/mol in 100 K, and these rates give no reliable activation energy."}, "known_errors": "These calculations missed their check against measurements, in every method. On 31 measured rates of molecules in water, ωB97M-V's barriers are 13 kJ/mol (17%) off on average, which is over a hundredfold in rate. It orders 49 of 53 clearly different pairs of molecules' rates rightly, but its differences are about as far off as the measured ones are large. Against 19 etch rates of Si, Ge and their compounds, each taken as one site's barrier, it's 27 kJ/mol (30%) off, and orders only 16 of 21 clear pairs rightly, so it doesn't predict selectivities. Its 22 activation energies are 30 kJ/mol (51%) too low on average. No molecule tested an oxidation, fluoride's attack on Si, or any bond of Si or Ge but Si–O, and nothing tested HfO₂, ZrO₂, a low-k film or any III–V compound but AlN. For Si–Si and Si–H bonds, ωB97M-V's barriers are 4 kJ/mol (5%) off on average against five etch rates of silicon, in baths with no oxidant. In our own tests, three new searches in place of the one, with an earlier and less thorough way of following them up, moved 102 barriers by 4 kJ/mol (6%) on average, 13 of them by over 10, and by at most 26. Converging and vibrating the structures again in a triple-zeta basis on every atom moved 21 smaller cases' barriers by 1.2 kJ/mol (1.4%) on average, and by at most 4. The forces leave out the grid's response. Adding it, on a finer grid, moved 34 structures' free energies by 0.3 kJ/mol on average (0.4% of a typical barrier), and by at most 3.", "separate_reactants": {"about": "The zero of every level is the cluster alone at 1 mol/L, and the etchant together with its waters at 1 mol/L, each in the continuum. The etchant's waters are arranged as in a further search, for forms with fewer hydrogen bonds, whose softer vibrations lower the free energy. ", "cluster": {"centre": "Si1", "centre's_charge": 0.39, "centre's_neighbours": [{"atoms": "Si1–Si2", "group": "SiH₃, which leaves", "length_ang": 2.348, "bond_order": 1.01, "charge": 0.39}, {"atoms": "Si1–H3", "group": "H", "length_ang": 1.487, "bond_order": 0.96, "charge": -0.13, "angle_from_the_leaving_atom": 110}, {"atoms": "Si1–H4", "group": "H", "length_ang": 1.487, "bond_order": 0.96, "charge": -0.13, "angle_from_the_leaving_atom": 110}, {"atoms": "Si1–H5", "group": "H", "length_ang": 1.487, "bond_order": 0.96, "charge": -0.13, "angle_from_the_leaving_atom": 110}], "highest_filled_eV": -10.248, "lowest_empty_eV": 1.155}, "etchant_with_its_waters": {"molecules": "F⁻ + 4 H₂O", "highest_filled_eV": -11.175, "imaginary_modes_counted_as_real_per_cm": ["52i", "10i"]}}, "mechanism": "associative: the centre takes a new group, and the bond breaks afterwards", "lowest_path_found": [{"point": "the reactants' complex", "molecules": "Si₂H₆ + F⁻ + 4 H₂O", "free_energy_at_25_C_kJ_per_mol": {"ωB97M-V": 45.1, "PBE0-D3(BJ)": 43.5, "r²SCAN-D4": 42.0, "LC-ωPBE-D3(BJ)": 46.1, "CCSD(T)": 48.3, "ωB97M-V in C-PCM": 46.0}, "energy_without_thermal_terms_by_ωB97M-V_kJ_per_mol": -18.4, "centre": "Si1", "centre's_charge": 0.38, "centre's_neighbours": [{"atoms": "Si1–Si2", "group": "SiH₃, which leaves", "length_ang": 2.347, "bond_order": 1.01, "charge": 0.38}, {"atoms": "Si1–H8", "group": "H", "length_ang": 1.485, "bond_order": 0.96, "charge": -0.13, "angle_from_the_leaving_atom": 111}, {"atoms": "Si1–H9", "group": "H", "length_ang": 1.488, "bond_order": 0.96, "charge": -0.13, "angle_from_the_leaving_atom": 109}, {"atoms": "Si1–H10", "group": "H", "length_ang": 1.485, "bond_order": 0.96, "charge": -0.13, "angle_from_the_leaving_atom": 111}]}, {"point": "saddle 1", "what": "Between the two ends of its descents, Si1–F3 forms.", "unstable_mode_per_cm": "93i", "that_mode_mostly_changes": ["Si1–F3"], "free_energy_at_25_C_kJ_per_mol": {"ωB97M-V": 79.5, "PBE0-D3(BJ)": 81.5, "r²SCAN-D4": 78.6, "LC-ωPBE-D3(BJ)": 85.6, "CCSD(T)": 89.9, "ωB97M-V in C-PCM": 72.5}, "energy_without_thermal_terms_by_ωB97M-V_kJ_per_mol": 5.2, "centre": "Si1", "centre's_charge": 0.47, "centre's_neighbours": [{"atoms": "Si1–Si2", "group": "SiH₃, which leaves", "length_ang": 2.341, "bond_order": 1.0, "charge": 0.36}, {"atoms": "Si1–F3", "group": "F", "length_ang": 2.265, "bond_order": 0.14, "charge": -0.74, "hydrogen_bonds_accepted": 1, "angle_from_the_leaving_atom": 84}, {"atoms": "Si1–H8", "group": "H", "length_ang": 1.526, "bond_order": 0.86, "charge": -0.23, "angle_from_the_leaving_atom": 98}, {"atoms": "Si1–H9", "group": "H", "length_ang": 1.484, "bond_order": 0.95, "charge": -0.15, "angle_from_the_leaving_atom": 118}, {"atoms": "Si1–H10", "group": "H", "length_ang": 1.484, "bond_order": 0.94, "charge": -0.15, "angle_from_the_leaving_atom": 118}]}, {"point": "intermediate 1", "what": "an adduct", "molecules": "Si₂H₆F⁻ + 4 H₂O", "free_energy_at_25_C_kJ_per_mol": {"ωB97M-V": 67.1, "PBE0-D3(BJ)": 67.5, "r²SCAN-D4": 65.6, "LC-ωPBE-D3(BJ)": 76.4, "CCSD(T)": 77.8, "ωB97M-V in C-PCM": 61.7}, "energy_without_thermal_terms_by_ωB97M-V_kJ_per_mol": -9.1, "centre": "Si1", "centre's_charge": 0.56, "centre's_neighbours": [{"atoms": "Si1–Si2", "group": "SiH₃, which leaves", "length_ang": 2.348, "bond_order": 0.98, "charge": 0.33}, {"atoms": "Si1–F3", "group": "F", "length_ang": 1.908, "bond_order": 0.27, "charge": -0.7, "hydrogen_bonds_accepted": 1, "angle_from_the_leaving_atom": 91}, {"atoms": "Si1–H8", "group": "H", "length_ang": 1.494, "bond_order": 0.92, "charge": -0.18, "angle_from_the_leaving_atom": 120}, {"atoms": "Si1–H9", "group": "H", "length_ang": 1.495, "bond_order": 0.91, "charge": -0.19, "angle_from_the_leaving_atom": 120}, {"atoms": "Si1–H10", "group": "H", "length_ang": 1.565, "bond_order": 0.79, "charge": -0.29, "angle_from_the_leaving_atom": 89}], "imaginary_modes_counted_as_real_per_cm": ["10i"]}, {"point": "held point 1", "what": "No lower saddle was found for this part, in which Si1–Si2 breaks. In its place this is the structure relaxed with Si1–Si2 held apart, from which DFT falls to the bonded side when it's let go.", "force_left_on_that_bond_eV_per_ang": 0.13, "free_energy_at_25_C_kJ_per_mol": {"ωB97M-V": 95.8, "PBE0-D3(BJ)": 104.3, "r²SCAN-D4": 102.6, "LC-ωPBE-D3(BJ)": 118.0, "CCSD(T)": 104.4, "ωB97M-V in C-PCM": 93.9}, "energy_without_thermal_terms_by_ωB97M-V_kJ_per_mol": 42.6, "centre": "Si1", "centre's_charge": 1.05, "centre's_neighbours": [{"atoms": "Si1–Si2", "group": "SiH₃, which leaves", "length_ang": 3.816, "bond_order": 0.07, "charge": -0.28}, {"atoms": "Si1–F3", "group": "F", "length_ang": 1.646, "bond_order": 0.59, "charge": -0.59, "hydrogen_bonds_accepted": 0, "angle_from_the_leaving_atom": 169}, {"atoms": "Si1–H8", "group": "H", "length_ang": 1.473, "bond_order": 0.92, "charge": -0.17, "angle_from_the_leaving_atom": 83}, {"atoms": "Si1–H9", "group": "H", "length_ang": 1.476, "bond_order": 0.93, "charge": -0.16, "angle_from_the_leaving_atom": 76}, {"atoms": "Si1–H10", "group": "H", "length_ang": 1.474, "bond_order": 0.92, "charge": -0.17, "angle_from_the_leaving_atom": 64}], "other_imaginary_modes_counted_as_real_per_cm": ["18i"]}, {"point": "intermediate 2", "what": "an intermediate with the bond broken and a new group on the centre", "molecules": "SiH₃F + SiH₃⁻ + 4 H₂O", "free_energy_at_25_C_kJ_per_mol": {"ωB97M-V": 92.5, "PBE0-D3(BJ)": 102.1, "r²SCAN-D4": 99.2, "LC-ωPBE-D3(BJ)": 117.6, "CCSD(T)": 104.1, "ωB97M-V in C-PCM": 84.2}, "energy_without_thermal_terms_by_ωB97M-V_kJ_per_mol": 29.4, "centre": "Si1", "centre's_charge": 1.06, "centre's_neighbours": [{"atoms": "Si1–Si2", "group": "SiH₃, which leaves", "length_ang": 4.09, "bond_order": 0, "charge": -0.3}, {"atoms": "Si1–F3", "group": "F", "length_ang": 1.666, "bond_order": 0.54, "charge": -0.63, "hydrogen_bonds_accepted": 0, "angle_from_the_leaving_atom": 97}, {"atoms": "Si1–H8", "group": "H", "length_ang": 1.476, "bond_order": 0.92, "charge": -0.18, "angle_from_the_leaving_atom": 161}, {"atoms": "Si1–H9", "group": "H", "length_ang": 1.471, "bond_order": 0.92, "charge": -0.18, "angle_from_the_leaving_atom": 65}, {"atoms": "Si1–H10", "group": "H", "length_ang": 1.473, "bond_order": 0.92, "charge": -0.18, "angle_from_the_leaving_atom": 54}], "imaginary_modes_counted_as_real_per_cm": ["14i"]}, {"point": "held point 2", "what": "No lower saddle was found for this part, in which Si1–O6 forms. In its place this is the structure relaxed with Si1–O6 held apart, from which DFT falls to the bonded side when it's let go.", "force_left_on_that_bond_eV_per_ang": 0.08, "free_energy_at_25_C_kJ_per_mol": {"ωB97M-V": 99.5, "PBE0-D3(BJ)": 108.0, "r²SCAN-D4": 105.0, "LC-ωPBE-D3(BJ)": 123.5, "CCSD(T)": 108.4, "ωB97M-V in C-PCM": 92.4}, "energy_without_thermal_terms_by_ωB97M-V_kJ_per_mol": 38.1, "centre": "Si1", "centre's_charge": 1.08, "centre's_neighbours": [{"atoms": "Si1–Si2", "group": "SiH₃, which leaves", "length_ang": 3.953, "bond_order": 0, "charge": -0.29}, {"atoms": "Si1–F3", "group": "F", "length_ang": 1.637, "bond_order": 0.6, "charge": -0.6, "hydrogen_bonds_accepted": 0, "angle_from_the_leaving_atom": 91}, {"atoms": "Si1–O6", "group": "OH₂", "length_ang": 3.367, "bond_order": 0.04, "charge": -0.86, "hydrogen_bonds_accepted": 0, "angle_from_the_leaving_atom": 86}, {"atoms": "Si1–H8", "group": "H", "length_ang": 1.474, "bond_order": 0.92, "charge": -0.17, "angle_from_the_leaving_atom": 75}, {"atoms": "Si1–H9", "group": "H", "length_ang": 1.473, "bond_order": 0.92, "charge": -0.17, "angle_from_the_leaving_atom": 49}, {"atoms": "Si1–H10", "group": "H", "length_ang": 1.479, "bond_order": 0.92, "charge": -0.17, "angle_from_the_leaving_atom": 158}]}, {"point": "intermediate 3", "what": "an intermediate with the bond broken and a new group on the centre", "molecules": "SiH₅OF + SiH₃⁻ + 3 H₂O", "free_energy_at_25_C_kJ_per_mol": {"ωB97M-V": 92.7, "PBE0-D3(BJ)": 98.9, "r²SCAN-D4": 95.9, "LC-ωPBE-D3(BJ)": 115.6, "CCSD(T)": 105.5, "ωB97M-V in C-PCM": 80.9}, "energy_without_thermal_terms_by_ωB97M-V_kJ_per_mol": 22.4, "centre": "Si1", "centre's_charge": 1.06, "centre's_neighbours": [{"atoms": "Si1–Si2", "group": "SiH₃, which leaves", "length_ang": 4.602, "bond_order": 0, "charge": -0.29}, {"atoms": "Si1–F3", "group": "F", "length_ang": 1.707, "bond_order": 0.48, "charge": -0.67, "hydrogen_bonds_accepted": 0, "angle_from_the_leaving_atom": 105}, {"atoms": "Si1–O6", "group": "OH₂", "length_ang": 2.094, "bond_order": 0.31, "charge": -0.75, "hydrogen_bonds_accepted": 0, "angle_from_the_leaving_atom": 77}, {"atoms": "Si1–H8", "group": "H", "length_ang": 1.478, "bond_order": 0.91, "charge": -0.2, "angle_from_the_leaving_atom": 91}, {"atoms": "Si1–H9", "group": "H", "length_ang": 1.479, "bond_order": 0.9, "charge": -0.2, "angle_from_the_leaving_atom": 28}, {"atoms": "Si1–H10", "group": "H", "length_ang": 1.479, "bond_order": 0.91, "charge": -0.2, "angle_from_the_leaving_atom": 140}]}, {"point": "saddle 2", "what": "Between the two ends of its descents, H20 moves from O7 to Si2.", "unstable_mode_per_cm": "926i", "that_mode_mostly_changes": ["O7–H20", "Si2–H20"], "free_energy_at_25_C_kJ_per_mol": {"ωB97M-V": 94.8, "PBE0-D3(BJ)": 99.2, "r²SCAN-D4": 90.5, "LC-ωPBE-D3(BJ)": 114.0, "CCSD(T)": 107.4, "ωB97M-V in C-PCM": 80.3}, "energy_without_thermal_terms_by_ωB97M-V_kJ_per_mol": 37.1, "centre": "Si1", "centre's_charge": 1.05, "centre's_neighbours": [{"atoms": "Si1–Si2", "group": "SiH₃, which leaves", "length_ang": 4.304, "bond_order": 0, "charge": -0.08}, {"atoms": "Si1–F3", "group": "F", "length_ang": 1.74, "bond_order": 0.45, "charge": -0.69, "hydrogen_bonds_accepted": 0, "angle_from_the_leaving_atom": 140}, {"atoms": "Si1–O7", "group": "OH₂", "length_ang": 1.963, "bond_order": 0.38, "charge": -0.75, "hydrogen_bonds_accepted": 1, "angle_from_the_leaving_atom": 41}, {"atoms": "Si1–H8", "group": "H", "length_ang": 1.484, "bond_order": 0.9, "charge": -0.21, "angle_from_the_leaving_atom": 127}, {"atoms": "Si1–H9", "group": "H", "length_ang": 1.482, "bond_order": 0.9, "charge": -0.21, "angle_from_the_leaving_atom": 64}, {"atoms": "Si1–H10", "group": "H", "length_ang": 1.484, "bond_order": 0.9, "charge": -0.21, "angle_from_the_leaving_atom": 73}], "other_changing_bonds": [{"atoms": "Si2–H20", "length_ang": 1.92, "bond_order": 0.47}, {"atoms": "O7–H20", "length_ang": 1.173, "bond_order": 0.46}], "other_imaginary_modes_counted_as_real_per_cm": ["68i"]}, {"point": "the products' complex", "molecules": "SiH₄OF⁻ + SiH₄ + 3 H₂O", "free_energy_at_25_C_kJ_per_mol": {"ωB97M-V": -25.2, "PBE0-D3(BJ)": -2.7, "r²SCAN-D4": -14.5, "LC-ωPBE-D3(BJ)": -8.1, "CCSD(T)": -15.0, "ωB97M-V in C-PCM": -32.9}, "energy_without_thermal_terms_by_ωB97M-V_kJ_per_mol": -95.1, "centre": "Si1", "centre's_charge": 1.07, "centre's_neighbours": [{"atoms": "Si1–Si2", "group": "SiH₄, which leaves", "length_ang": 4.154, "bond_order": 0, "charge": 0.57}, {"atoms": "Si1–F3", "group": "F", "length_ang": 1.783, "bond_order": 0.41, "charge": -0.71, "hydrogen_bonds_accepted": 0}, {"atoms": "Si1–O6", "group": "OH", "length_ang": 1.842, "bond_order": 0.48, "charge": -0.88, "hydrogen_bonds_accepted": 2}, {"atoms": "Si1–H8", "group": "H", "length_ang": 1.493, "bond_order": 0.89, "charge": -0.22}, {"atoms": "Si1–H9", "group": "H", "length_ang": 1.489, "bond_order": 0.88, "charge": -0.23}, {"atoms": "Si1–H10", "group": "H", "length_ang": 1.493, "bond_order": 0.88, "charge": -0.23}]}], "barrier": {"at_25_C_kJ_per_mol": {"ωB97M-V": 99.5, "PBE0-D3(BJ)": 108.0, "r²SCAN-D4": 105.0, "LC-ωPBE-D3(BJ)": 123.5, "CCSD(T)": 108.4, "ωB97M-V in C-PCM": 93.9}, "range_over_the_methods_kJ_per_mol": 29.6, "that_range_as_percent_of_ωB97M-V's_barrier": 30, "by_ωB97M-V_it_runs": "from the separate reactants to held point 2", "its_parts_by_ωB97M-V_kJ_per_mol": {"energy_in_a_vacuum": -5.1, "the_continuum": 43.2, "zero_point_energy": 6.7, "thermal_enthalpy": -2.3, "minus_T_times_entropy": 56.9}, "the_same_rise_by_the_structures'_B3LYP-D4_kJ_per_mol": 124.4}, "rates": [{"celsius": 25, "barrier_by_ωB97M-V_kJ_per_mol": 99.5, "log10_of_the_rate_per_second_with_1_mol_per_L_of_etchant": {"ωB97M-V": -4.6, "PBE0-D3(BJ)": -6.1, "r²SCAN-D4": -5.6, "LC-ωPBE-D3(BJ)": -8.8, "CCSD(T)": -6.2, "ωB97M-V in C-PCM": -3.7}, "log10_of_the_dilute_rate_constant_from_the_separate_reactants_by_ωB97M-V_L_per_mol_s": -4.6}, {"celsius": 80, "barrier_by_ωB97M-V_kJ_per_mol": 109.6, "log10_of_the_rate_per_second_with_1_mol_per_L_of_etchant": {"ωB97M-V": -3.3, "PBE0-D3(BJ)": -4.6, "r²SCAN-D4": -4.2, "LC-ωPBE-D3(BJ)": -6.9, "CCSD(T)": -4.7, "ωB97M-V in C-PCM": -2.4}}], "net_reaction": {"about": "That bond's reaction with the neutral reagent, between separate molecules in the continuum with no explicit water, each at 1 mol/L but for water, which is pure. Against eight measured equilibria, ωB97M-V's net reactions are 28 kJ/mol (109%) too favourable for the four in which HF replaces a borate's OH, and 6 (47%) off on average for the rest. Against the NBS tables (Wagman et al., J. Phys. Chem. Ref. Data 11, Suppl. 2, 1982), ωB97M-V in SMD hydrates a lone HF 14 kJ/mol (43%) too weakly, and a water 4 kJ/mol (16%) too strongly, which by itself makes the side with HF too high.", "smiles": "F + [SiH3][SiH3] >> F[SiH3] + [SiH4]", "free_energy_at_25_C_kJ_per_mol": {"ωB97M-V": -116.2, "PBE0-D3(BJ)": -93.1, "r²SCAN-D4": -108.8, "LC-ωPBE-D3(BJ)": -101.3, "CCSD(T)": -111.1, "ωB97M-V in C-PCM": -117.5}, "energy_without_thermal_terms_by_ωB97M-V_kJ_per_mol": -111.5}, "other_saddles_or_held_points": {"about": "These are the structures' own B3LYP-D4 energies, with no thermal terms, above the reactants' complex. None is on the paths above.", "list": [{"between": ["the products' complex", "intermediate 1"], "is_a_saddle": true, "energy_kJ_per_mol": 97.2, "changing_bonds_ang": ["Si–Si 3.58", "Si–H 1.79", "O–H 1.32"]}]}, "starts_in_the_search": 9304, "doubts": ["Some of these results are doubtful; see the notes after them."], "series": ["Si–SiH₃, with H or SiH₃ on the centre, in which what changes is the number of SiH₃ groups on the centre", "Si–SiH₃, with H or OH on the centre, in which what changes is the number of OH groups on the centre", "Si–SiH₃, with H or F on the centre, in which what changes is the number of F groups on the centre", "MH₃–M′H₃, in which what changes is the elements M and M′", "Si–SiH₃, with H or NH₂ on the centre, in which what changes is the number of NH₂ groups on the centre", "SiH₃–SiH₃ with each etchant"], "structures_ang": {"the separate cluster": ["Si 0.959 0.636 -0.232", "Si -0.959 -0.636 0.233", "H 0.786 1.385 -1.506", "H 1.211 1.614 0.860", "H 2.148 -0.247 -0.360", "H -1.225 -1.594 -0.873", "H -0.777 -1.407 1.492", "H -2.143 0.249 0.387"], "the reactants' complex": ["Si -0.571 -0.324 1.868", "Si -2.487 0.675 0.952", "F 0.885 0.880 -1.378", "O 2.826 -0.427 -0.295", "O -0.446 -1.130 -2.283", "O 0.182 3.046 -0.146", "O 1.577 -2.784 -1.227", "H 0.583 0.612 1.865", "H -0.848 -0.711 3.279", "H -0.202 -1.548 1.114", "H -3.666 -0.198 1.200", "H -2.745 1.993 1.589", "H -2.353 0.868 -0.514", "H 2.082 0.124 -0.680", "H 2.748 -0.317 0.664", "H 0.012 -0.314 -1.925", "H -1.295 -1.169 -1.819", "H 0.446 2.199 -0.603", "H 0.376 2.891 0.790", "H 0.800 -2.321 -1.614", "H 2.095 -2.044 -0.838"], "saddle 1": ["Si -1.406 0.171 2.303", "Si -0.940 -1.599 0.843", "F 0.846 0.411 2.362", "O 1.623 1.302 0.161", "O 0.057 -0.730 -3.005", "O -0.522 1.486 -1.505", "O 2.596 -0.512 -1.735", "H -2.926 0.033 2.313", "H -1.131 -0.027 3.748", "H -1.285 1.558 1.789", "H -1.185 -2.890 1.553", "H 0.434 -1.658 0.286", "H -1.885 -1.575 -0.311", "H 2.099 2.129 0.324", "H 1.332 0.952 1.077", "H -0.434 -1.493 -2.663", "H -0.259 0.037 -2.465", "H 0.226 1.470 -0.852", "H -1.329 1.492 -0.968", "H 1.763 -0.676 -2.227", "H 2.325 0.118 -1.030"], "intermediate 1": ["Si -1.257 -0.235 -2.127", "Si 0.093 -1.834 -1.060", "F 0.209 0.983 -2.215", "O -1.256 1.636 1.484", "O 0.994 2.150 0.030", "O 2.406 0.261 1.547", "O 0.014 -0.457 2.731", "H -1.282 -0.153 -3.618", "H -1.961 0.813 -1.326", "H -2.461 -1.232 -2.060", "H -0.507 -2.214 0.255", "H 1.520 -1.492 -0.790", "H 0.109 -3.091 -1.869", "H -0.466 1.891 0.936", "H -1.904 1.322 0.833", "H 1.568 1.503 0.499", "H 0.747 1.711 -0.822", "H 2.667 -0.455 0.947", "H 1.591 -0.075 1.996", "H -0.528 0.252 2.300", "H -0.298 -1.283 2.330"], "held point 1": ["Si 0.408 0.887 -1.512", "Si -2.842 -0.625 -0.203", "F 1.689 1.812 -1.974", "O -0.499 -3.014 -1.074", "O 3.579 1.744 0.476", "O 1.408 1.240 2.127", "O -0.065 -1.062 1.778", "H 0.998 -0.347 -0.964", "H -0.386 0.645 -2.732", "H -0.322 1.685 -0.510", "H -3.956 -1.645 -0.406", "H -3.453 0.112 0.982", "H -3.261 0.356 -1.290", "H 0.396 -2.641 -1.114", "H -1.056 -2.256 -0.767", "H 2.794 1.549 1.042", "H 3.207 1.919 -0.402", "H 0.771 1.966 2.041", "H 0.877 0.420 1.971", "H -0.781 -0.968 1.097", "H 0.493 -1.777 1.433"], "intermediate 2": ["Si -1.375 0.441 1.857", "Si -1.617 -0.532 -2.108", "F -2.905 1.083 2.000", "O 0.916 -2.055 -0.501", "O 1.553 0.965 -2.098", "O 0.893 -0.470 1.665", "O 2.368 1.565 0.539", "H -0.908 0.480 3.256", "H -0.731 1.397 0.942", "H -1.664 -0.897 1.314", "H -2.649 -1.609 -1.786", "H -2.023 -0.313 -3.564", "H -2.382 0.645 -1.511", "H 1.758 -1.947 -0.972", "H 0.940 -1.114 0.903", "H 1.808 1.178 -1.172", "H 0.250 -1.565 -1.068", "H 1.984 2.407 0.825", "H 1.178 -0.963 2.450", "H 1.872 0.877 1.043", "H 0.733 0.427 -2.015"], "held point 2": ["Si -1.089 -0.974 2.038", "Si -1.719 1.458 -1.014", "F -2.696 -1.074 2.334", "O 1.650 -2.124 -0.950", "O 1.055 0.104 -2.435", "O 2.193 -0.631 1.366", "O 1.338 1.890 0.451", "H -0.655 0.357 2.500", "H -0.910 -1.170 0.589", "H -0.464 -2.060 2.824", "H -2.581 0.350 -1.613", "H -2.474 2.643 -1.607", "H -2.367 1.474 0.367", "H 0.824 -2.611 -0.809", "H 2.021 -1.205 0.586", "H 0.313 0.587 -1.976", "H 1.395 -1.357 -1.522", "H 0.509 1.740 -0.079", "H 1.905 0.261 1.071", "H 1.048 2.437 1.197", "H 0.705 -0.096 -3.318"], "intermediate 3": ["Si -0.618 -1.122 2.255", "Si -1.671 1.641 -1.270", "F -2.110 -1.490 3.000", "O 1.694 -2.034 -0.861", "O 1.122 0.097 -2.460", "O 1.249 -0.673 1.420", "O 1.239 1.840 0.446", "H -0.304 0.042 3.111", "H -1.167 -0.881 0.904", "H 0.019 -2.428 2.528", "H -2.581 0.497 -1.703", "H -2.272 2.724 -2.160", "H -2.410 2.001 0.014", "H 1.017 -2.717 -0.987", "H 1.440 -1.225 0.611", "H 0.373 0.617 -2.055", "H 1.454 -1.311 -1.496", "H 0.453 1.793 -0.168", "H 1.283 0.270 1.098", "H 0.981 2.486 1.122", "H 0.810 -0.127 -3.351"], "saddle 2": ["Si -0.915 -2.095 -0.631", "Si -1.511 1.912 -2.087", "F -1.417 -3.722 -0.987", "O -0.458 0.543 2.350", "O 2.285 0.551 2.502", "O 2.438 0.033 -0.191", "O -0.287 -0.271 -0.269", "H 0.050 -2.533 0.407", "H -0.467 -1.847 -2.022", "H -2.277 -1.680 -0.211", "H -1.111 1.930 -3.551", "H -3.021 1.935 -2.237", "H -1.269 3.369 -1.740", "H 0.520 0.562 2.507", "H 1.466 -0.113 -0.310", "H 2.442 0.387 1.538", "H -0.794 -0.153 2.934", "H -0.434 0.024 0.667", "H 2.849 -0.820 -0.397", "H -0.755 0.563 -0.949", "H 2.667 1.425 2.676"], "the products' complex": ["Si -1.024 0.155 1.955", "Si -1.998 -0.579 -2.016", "F -2.781 0.457 1.990", "O 1.622 -1.436 -0.328", "O 2.072 0.797 -1.846", "O 0.796 -0.102 1.830", "O 2.126 2.032 0.738", "H -0.867 0.995 3.180", "H -0.962 0.751 0.592", "H -1.277 -1.306 2.130", "H -2.461 -1.168 -3.299", "H -1.005 0.484 -2.302", "H -3.160 -0.003 -1.298", "H 0.880 -1.982 -0.631", "H 1.290 -0.986 0.503", "H 1.878 -0.055 -1.376", "H -1.374 -1.641 -1.191", "H 2.152 1.730 -0.194", "H 1.195 -0.469 2.634", "H 1.661 1.291 1.201", "H 1.235 1.035 -2.272"]}, "notes_on_the_results": {"doubts": ["The highest point of the climb is held point 2, and no saddle, so the barrier is only a rough one."]}, "run_times": ["search by a learned potential (OrbMol-v2) plus a model of solvation, 2 runs (13 to 21 atoms): 417 to 1,287 s each on 16 vCPUs (AMD EPYC).", "convergence of saddles, with the descents to their ends, by B3LYP-D4 in C-PCM water, in PySCF, 6 runs (21 atoms): 296 to 672 s each on 8 vCPUs (AMD EPYC, Intel Xeon).", "relaxation of the lowest candidates by B3LYP-D4 in C-PCM water, in PySCF, 6 runs (21 atoms): 71 to 349 s each on 8 vCPUs (AMD EPYC).", "vibrations by B3LYP-D4 in C-PCM water, in PySCF, 9 runs (21 atoms): 238 to 412 s each on 16 vCPUs (AMD EPYC, Intel Xeon).", "def2-TZVPD single points in PySCF, in four functionals in SMD water, and in ωB97M-V also in C-PCM and a vacuum, 17 runs (2 to 21 atoms): 11 to 391 s each on 4 vCPUs (AMD EPYC, Intel Xeon).", "search by a learned potential (OrbMol-v2) plus a model of solvation, 4 runs (2 to 8 atoms): 11 to 21 s each on 4 vCPUs (AMD EPYC).", "relaxation of the lowest candidates by B3LYP-D4 in C-PCM water, in PySCF, 5 runs (2 to 13 atoms): 12 to 125 s each on 4 vCPUs (AMD EPYC).", "vibrations by B3LYP-D4 in C-PCM water, in PySCF, 5 runs (2 to 13 atoms): 7 to 176 s each on 4 vCPUs (AMD EPYC)."]}